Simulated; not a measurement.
{"formula": "FeZn13", "space_group": "C2/m", "property": "relaxed structure and formation energy", "method": {"name": "r²SCAN", "program": "dft", "known_error": "On magnetic metals in our tests, it missed measured formation enthalpies by 0.08 eV per atom and volumes by 2% on average. Its competing phases and elements may have used one too. Put on one zero, their energies agreed within 0.13 meV per atom in nine of ten, but about one magnetic run in fifty ended in another state."}, "notes": ["A learned potential took the relaxation's first steps, and DFT finished it. No distortion of lower symmetry was looked for, except any that an order of spins or orbitals brings, so the crystal may be unstable against one.", "The hull is built from a list of measured and predicted phases of these elements, in the same method. Most of those were relaxed by a learned potential and then loosely by DFT, which in a few left the potential's cell as it was.", "In our tests the cohesive energies of 22 transition metals missed by 0.4 eV per atom on average, and a compound carries its elements' errors in proportion.", "The states at the Fermi level are averaged over about 0.1 eV.", "A label such as Zn1 counts that element's sites, in the structure's order.", "The formation energy is relative to ferromagnetic bcc Fe and hcp Zn.", "r²SCAN puts the magnetic metals Cr, Fe and Co too low in energy beside many of their compounds, so one that has been made can seem unstable, most of all where that element is among its competing phases. In our tests, the formation energies of CoSb, Co₂P, Zr₂Co, HfCo₂, FeGe, FeSi and Cr₃Si lay about 0.1 to 0.2 eV per atom above measured ones, but those of Pt's alloys with Cr or Fe (CrPt₃, FePt, FePt₃ and Fe₃Pt) lay about as far below.", "r²SCAN can give a metal moments that are too large, or that the real one lacks, and can choose the wrong order."], "caution": "Some of these results are doubtful; see the notes after them.", "structure": {"cell": {"a": 10.487, "b": 7.648, "c": 5.013, "beta": 100.86}, "sites": [["Fe", "2a", 0, 0, 0], ["Zn", "2c", 0, 0, 0.5], ["Zn", "4i", 0.2289, 0, 0.8845], ["Zn", "4i", 0.3841, 0, 0.5555], ["Zn", "8j", 0.0754, 0.2854, 0.8059], ["Zn", "8j", 0.1753, 0.184, 0.2992]], "relaxed_in": "r²SCAN", "before_relaxation": {"source": "a measured one from the Crystallography Open Database", "space_group": "C2/m", "cell": {"a": 10.856, "b": 7.598, "c": 5.066, "beta": 100.77}, "sites": [["Fe", "2a", 0, 0, 0], ["Zn", "2c", 0, 0, 0.5], ["Zn", "4i", 0.22, 0, 0.8707], ["Zn", "4i", 0.3859, 0, 0.5661], ["Zn", "8j", 0.0764, 0.2948, 0.8187], ["Zn", "8j", 0.1755, 0.1789, 0.3023]]}}, "values": {"formation_energy_eV_per_atom": -0.01, "energy_above_hull_meV_per_atom": 0, "cohesive_energy_eV_per_atom": 1.71, "band_gap_eV": 0.0, "states_at_fermi_level_per_eV_per_atom": 0.23, "unenhanced_sommerfeld_coefficient_mJ_per_K2_per_mol_of_atoms": 0.54, "density_g_per_cm3": 7.62, "volume_Å3_per_atom": 14.1, "magnetic_order": "ferromagnetic", "kind_of_order_is_decided_in_this_method": true, "net_moment_μB_per_formula_unit": 1.48, "dimensions_of_bonding": 3, "is_polar": false, "nearest_neighbours_Å": {"Fe–Zn": 2.51, "Zn–Zn": 2.52}, "neighbours": {"Fe": "12 Zn (2 at 2.51, 4 at 2.56 and 6 at 2.57 Å) [icosahedron]", "Zn1": "2 Fe at 2.51 Å and 10 Zn (4 at 2.66, 4 at 2.70 and 2 at 2.78 Å) [icosahedron]", "Zn2": "10 Zn at 2.53 to 2.85 Å and 1 Fe at 2.57 Å", "Zn3": "10 Zn at 2.53 to 2.71 Å", "Zn4": "12 Zn at 2.54 to 3.28 Å and 1 Fe at 2.57 Å", "Zn5": "11 Zn at 2.52 to 3.03 Å and 1 Fe at 2.56 Å"}, "lowest_mixture_of_other_formulas": [{"formula": "Zn", "share_of_atoms": 0.768}, {"formula": "Fe4Zn9", "space_group": "I-43m", "share_of_atoms": 0.232, "formation_energy_eV_per_atom": -0.031, "structure_is_from": "the Materials Project"}], "energy_above_that_mixture_meV_per_atom": -3}, "measured": ["Measured at an unlisted temperature: a = 10.856 Å, b = 7.598 Å, c = 5.066 Å and β = 100.77° (Belin et al., Acta Crystallographica C, 2000; COD 2010723). The relaxed volume is 3.8% smaller. In the measured cell, the relaxed fractional coordinates put every atom within 0.11 Å of its measured place.", "Measured: density 7.18 g/cm³ (monoclinic).", "Measured: volume 14.66 Å³/atom (293 K, diffraction)."], "notes_on_the_results": {"notes": ["Learned potentials relaxed some other structures of this formula and put them higher, and DFT didn't calculate them, so one may still be lower.", "The relaxed crystal is itself among the listed phases, one from the Materials Project, and the Materials Project or the COD lists a sample in its space group."]}, "run_times": {"relaxation_and_ground_state": ["r²SCAN single point (14 atoms, 54 k-points, spin-polarised): 17 s on 4 vCPUs (AMD EPYC).", "r²SCAN single point, 21 runs: from 9 s (14 atoms, 252 k-points, light settings) to 2.3 min (56 atoms, 128 k-points, spin-polarised) on 16 vCPUs (AMD EPYC), summing to 11 min.", "r²SCAN relaxation, 7 runs (spin-polarised): from 24 s (14 atoms, 192 k-points, 7 steps) to 4.5 min (56 atoms, 128 k-points, 5 steps) on 16 vCPUs (AMD EPYC), summing to 13 min.", "r²SCAN single point with band energies (14 atoms, 512 k-points, bands at 326 k-points, spin-polarised): 57 s on 16 vCPUs (AMD EPYC).", "Together these used 6.7 vCPU-hours."]}}